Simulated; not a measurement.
{"formula": "Co2Rh4Pt3", "space_group": "C2/m", "property": "relaxed structure and formation energy", "method": {"name": "r²SCAN", "program": "dft", "known_error": "On magnetic metals in our tests, it missed measured formation enthalpies by 0.08 eV per atom and volumes by 2% on average. Its competing phases and elements may have used any of our builds. Put on one zero, their energies agreed within 0.13 meV per atom in nine of ten, but about one magnetic run in fifty ended in another state."}, "notes": ["A learned potential took the relaxation's first steps, and DFT finished it. No distortion of lower symmetry was looked for, except any that an order of spins or orbitals brings, so the crystal may be unstable against one.", "The values with spin–orbit coupling rest on a further run, with no atom moved and the spins started along c. All the others leave it out.", "The hull is built from a list of measured and predicted phases of these elements, in the same method. Most of those were relaxed by a learned potential and then loosely by DFT, which in a few left the potential's cell as it was.", "In our tests the cohesive energies of 22 transition metals missed by 0.4 eV per atom on average, and a compound carries its elements' errors in proportion.", "The states at the Fermi level are averaged over about 0.1 eV.", "A label such as Rh1 counts that element's sites, in the structure's order.", "The formation energy is relative to ferromagnetic fcc Co (lower in r²SCAN than its usual form), fcc Rh and fcc Pt.", "Our list of phases has no other structure of this formula, so none was compared.", "r²SCAN puts the magnetic metals Cr, Fe and Co too low in energy beside many of their compounds, so one that has been made can seem unstable, most of all where that element is among its competing phases. In our tests, the formation energies of CoSb, Co₂P, Zr₂Co, HfCo₂, FeGe, FeSi and Cr₃Si lay about 0.1 to 0.2 eV per atom above measured ones, but those of Pt's alloys with Cr or Fe (CrPt₃, FePt, FePt₃ and Fe₃Pt) lay about as far below.", "r²SCAN can give a metal moments that are too large, or that the real one lacks, and can choose the wrong order."], "structure": {"cell": {"a": 11.387, "b": 3.829, "c": 6.004, "beta": 108.22}, "sites": [["Co", "4i", 0.3276, 0, 0.9976], ["Rh", "4i", 0.2218, 0, 0.3249], ["Rh", "4i", 0.4426, 0, 0.6718], ["Pt", "2a", 0, 0, 0], ["Pt", "4i", 0.115, 0, 0.6737]], "relaxed_in": "r²SCAN", "before_relaxation": {"source": "a calculated one from the Alexandria database", "space_group": "C2/m", "cell": {"a": 11.543, "b": 3.841, "c": 6.037, "beta": 108.45}, "sites": [["Co", "4i", 0.3277, 0, 0.9984], ["Rh", "4i", 0.2211, 0, 0.3247], ["Rh", "4i", 0.4432, 0, 0.6719], ["Pt", "2a", 0, 0, 0], ["Pt", "4i", 0.1153, 0, 0.6759]]}}, "values": {"formation_energy_eV_per_atom": -0.044, "energy_above_hull_meV_per_atom": 37, "cohesive_energy_eV_per_atom": 5.41, "band_gap_eV": 0.0, "states_at_fermi_level_per_eV_per_atom": 1.02, "unenhanced_sommerfeld_coefficient_mJ_per_K2_per_mol_of_atoms": 2.41, "density_g_per_cm3": 14.89, "volume_Å3_per_atom": 13.81, "magnetic_order": "ferromagnetic", "kind_of_order_is_decided_in_this_method": true, "net_moment_μB_per_formula_unit": 7.53, "formation_energy_with_spin_orbit_eV_per_atom": -0.044, "band_gap_with_spin_orbit_eV": 0.0, "states_at_fermi_level_with_spin_orbit_per_eV_per_atom": 1.02, "dimensions_of_bonding": 3, "is_polar": false, "nearest_neighbours_Å": {"Co–Pt": 2.59, "Co–Rh": 2.61, "Rh–Pt": 2.66}, "neighbours": {"Co": "5 Pt (1 at 2.59, 2 at 2.68 and 2 at 2.74 Å), 5 Rh at 2.61 to 2.75 Å and 2 Co at 2.61 Å [cuboctahedron]", "Rh1": "3 Co (1 at 2.61 and 2 at 2.65 Å), 4 Pt (1 at 2.66, 2 at 2.67 and 1 at 2.73 Å) and 5 Rh (2 at 2.68, 1 at 2.72 and 2 at 2.77 Å) [cuboctahedron]", "Rh2": "2 Co at 2.67 and 2.75 Å, 6 Pt (2 at 2.68, 2 at 2.74 and 2 at 2.75 Å) and 4 Rh (2 at 2.68, 1 at 2.72 and 1 at 2.77 Å) [cuboctahedron]", "Pt1": "6 Rh (2 at 2.66 and 4 at 2.68 Å), 2 Pt at 2.67 Å and 4 Co at 2.74 Å [cuboctahedron]", "Pt2": "3 Co (1 at 2.59 and 2 at 2.68 Å), 7 Rh at 2.67 to 2.75 Å and 2 Pt at 2.67 and 2.79 Å [cuboctahedron]"}, "lowest_mixture_of_other_formulas": [{"formula": "CoPt2", "space_group": "I4/mmm", "share_of_atoms": 0.467, "formation_energy_eV_per_atom": -0.152, "structure_is_from": "Alexandria"}, {"formula": "Rh", "share_of_atoms": 0.444}, {"formula": "Co3Pt", "space_group": "P6_3/mmc", "share_of_atoms": 0.089, "formation_energy_eV_per_atom": -0.117, "structure_is_from": "the Materials Project"}], "energy_above_that_mixture_meV_per_atom": 37}, "run_times": {"relaxation_and_ground_state": ["The learned potential PET-OMat, first guess at the structure, which DFT may not use (9 atoms): 14 s on 4 vCPUs (AMD EPYC).", "r²SCAN single point, 2 runs (9 atoms): 18 s (72 k-points, spin-polarised) and 19 s (360 k-points, light settings) on 4 vCPUs (AMD EPYC).", "r²SCAN single point, 22 runs (spin-polarised): from 10 s (9 atoms, 360 k-points, light settings) to 2.9 min (36 atoms, 216 k-points) on 16 vCPUs (AMD EPYC), summing to 14 min.", "r²SCAN relaxation, 6 runs (spin-polarised): from 30 s (9 atoms, 360 k-points, 5 steps) to 4.7 min (36 atoms, 216 k-points, 4 steps) on 16 vCPUs (AMD EPYC), summing to 8.8 min.", "r²SCAN single point with band energies (9 atoms, 864 k-points, bands at 465 k-points, spin-polarised): 39 s on 16 vCPUs (AMD EPYC).", "r²SCAN single point with density of states (9 atoms, 240 k-points, 1,920-point k-mesh for the density of states, spin-polarised): 26 s on 16 vCPUs (AMD EPYC).", "r²SCAN+SOC single point with density of states (9 atoms, 240 k-points, 1,920-point k-mesh for the density of states): 2.5 min on 16 vCPUs (AMD EPYC).", "Together these used 7.1 vCPU-hours."]}}